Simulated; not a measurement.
{"formula": "Sc6VBi2", "space_group": "P-62m", "property": "Bader charges", "method": {"name": "r²SCAN, with Bader's analysis of the density", "program": "our DFT code", "known_error": "In our tests on over 100 crystals, our DFT code's and VASP's mean charges of an element differed by 0.01 e in the median, and by about 0.3 e at most, in perchlorates, where our DFT code's match a calculation with all the electrons."}, "notes": ["Sites are numbered by element in the order of the structure's list, and are given only where an element's atoms differ by 0.05 e or more.", "A Bader charge is not an oxidation state: in a salt it's usually smaller, and in an alloy it also counts how the atoms share the space.", "Our own script averages the atoms' charges, and gives any maximum of the density on a bond between two like atoms of a non-metal or metalloid to those atoms.", "Electrons between the atoms, as in an electride, count as an atom's unless the density has a maximum there.", "The values leave out spin–orbit coupling.", "The remaining notes are on the crystal's structure and ground state.", "r²SCAN can give a metal moments that are too large, or that the real one lacks, and can choose the wrong order."], "values": {"mean_charges_e": {"Sc": 1.21, "V": -3.16, "Bi": -2.05}, "charges_of_unlike_sites_e": {"Sc1": 1.29, "Sc2": 1.13}, "mean_basin_volumes_Å3": {"Sc": 15.0, "V": 41.0, "Bi": 41.9}}, "structure": {"cell": {"a": 7.791, "c": 4.088}, "sites": [["Sc", "3f", 0.3969, 0, 0], ["Sc", "3g", 0.7618, 0, 0.5], ["V", "1a", 0, 0, 0], ["Bi", "2d", "1/3", "2/3", 0.5]], "relaxed_in": "r²SCAN", "starting_structure": "a calculated one from the Alexandria database"}, "ground_state": {"method": "r²SCAN", "program": "our DFT code", "energy_above_hull_meV_per_atom": 14, "magnetic_order": "ferrimagnetic"}, "run_times": {"this_property": ["Our DFT code, r²SCAN single point with Bader charges (9 atoms, 588 k-points, spin-polarised): 2.4 min on 4 vCPUs (AMD EPYC)."]}}